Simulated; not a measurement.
{"formula": "Y3MnO6", "space_group": "Cmc2_1", "property": "refractive index and optical absorption", "method": {"name": "r²SCAN+U by independent particles, moved to HSE06's gap, without excitons, local fields, phonons or spin–orbit coupling", "program": "dft", "known_error": "We have no test on magnets, and in our tests on 54 other crystals with direct gaps over 1.2 eV, it missed the refractive index measured below the gap by 3% on average."}, "notes": ["In a magnet one shift for all transitions is crude, and those within an ion's own shell, which colour many such crystals, are missing.", "The onsets share the error of HSE06's gap. In our tests on 44 magnetic insulators of 3d metals, HSE06 missed the measured gap, mostly an edge of absorption, by 0.7 eV on average, and was usually too wide.", "Coordinates of k are in the reciprocal axes of the conventional cell.", "The remaining notes are on the crystal's structure and ground state.", "In our tests on oxides, the gap in r²SCAN with a U missed measured ones by 0.5 eV on average, and was about as often too wide as too narrow.", "r²SCAN+U can choose the wrong magnetic order, or give one to a crystal that really has none."], "caution": "Some of these results are doubtful; see the notes after them.", "structure": {"cell": {"a": 8.972, "b": 10.801, "c": 5.384}, "sites": [["Y", "4a", 0, 0.105, 0], ["Y", "8b", 0.2058, 0.3832, 0.0557], ["Mn", "4a", 0, 0.3571, 0.5654], ["O", "4a", 0, 0.2796, 0.2575], ["O", "4a", 0, 0.4801, 0.8429], ["O", "8b", 0.1497, 0.253, 0.7452], ["O", "8b", 0.1581, 0.0144, 0.2789]], "relaxed_in": "r²SCAN+U (U = 1.7 eV on Mn)", "starting_structure": "a guess, made by putting other elements into a known structure and scaling its cell"}, "values": {"refractive_index_at_long_wavelengths": 2.02, "electronic_permittivity": 4.06, "refractive_index_at_589_nm": 2.07, "refractive_index_at_589_nm_by_polarisation": {"along a": 2.0, "along b": 2.08, "along c": 2.14}, "birefringence_at_long_wavelengths": 0.129, "birefringence_at_589_nm": 0.139, "abbe_number": 19, "onset_of_direct_absorption_at_1_per_μm_eV": 2.95, "onset_above_band_gap_eV": 0.06, "onset_of_direct_absorption_at_10_per_μm_eV": 3.93, "direct_absorption_at_589_nm_per_μm": 0, "efficiency_of_an_ideal_solar_cell_0.5_μm_thick_by_direct_absorption_percent": 3.7}, "ground_state": {"method": "r²SCAN+U", "program": "dft", "energy_above_hull_meV_per_atom": 80, "magnetic_order": "antiferromagnetic"}, "notes_on_the_results": {"notes": ["Every transition is moved up by 1.34 eV, which makes the least direct gap 2.95 eV, as in HSE06. The band gap in HSE06 is 2.88 eV, and without phonons nothing is absorbed between the two.", "The transition across r²SCAN+U's least direct gap, at the zone-boundary point k = (0, 0, 0.5), is weak: its Kane energy 2|p|²/m is 0.05 eV, as a mean over polarisations (0.15 along a, 0.00 along b and 0.00 along c). No transition at that point up to 3.0 eV higher has a mean Kane energy of 1 eV.", "Some polarisation reaches 1 per μm at 2.95 eV, but from 3.16 to 3.34 eV none does, and only at 3.63 eV do they all. By axis, it is first reached at 2.95 eV along a, 3.52 eV along b and 3.35 eV along c. In between, the strongest absorption falls back to 0.00 per μm, at 3.24 eV.", "Up to 10 eV, the mean ε₂, smoothed by 0.1 eV, has peaks of 0.57 at 3.0 eV, 1.1 at 4.0 eV, 1.4 at 5.0 eV and 3.0 at 6.4 eV.", "Sunlight (AM1.5G) offers 2.5 mA/cm² above the band gap of 2.88 eV, of which a film 500 nm thick on a mirror, with no reflection at its front, absorbs 1.6 by direct transitions. With only the radiative loss of a perfect absorber with that gap, a film's efficiency would be 3.7%.", "A weaker band lies below the main absorption, and the onset at 1 per μm may be either's.", "The remaining notes are on the crystal's structure and ground state.", "The crystal's relaxation moved far from the starting structure.", "In rougher runs, whose k-points may differ, another magnetic order lies only 3.0 meV per Mn above the one that is given, and has a gap in r²SCAN+U that is about 0.4 eV narrower."]}, "run_times": {"this_property": ["HSE06 single point with band energies (20 atoms, 36 k-points, bands at 7 k-points, spin-polarised): 1.8 min on 16 vCPUs (AMD EPYC).", "r²SCAN+U single point with independent-particle optics, 2 runs (20 atoms, 180 k-points, spin-polarised): 91 s (1 k-point for the optics, 69 empty bands) and 24 min (98 empty bands, k·p interpolation between the k-points) on 16 vCPUs (AMD EPYC).", "Together these used 7.2 vCPU-hours."]}}